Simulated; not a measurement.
{"formula": "Mg8PdBi2", "space_group": "C2/m", "property": "orbital make-up of the electronic states", "method": {"name": "r²SCAN, with Löwdin's projections of the states", "program": "our DFT code", "known_error": "In our tests on 61 crystals, our DFT code and VASP agreed within 0.05 eV on a centre and 1 point on a share nine times in ten, but another choice of orbitals often changes a share by 10 to 60% of itself, and typically moves a centre by 0.1 eV, or by 0.3 for an early metal's d and 0.7 for a metal's p."}, "notes": ["Our DFT code projects the states on free atoms' orbitals, made orthogonal by Löwdin's method, and our own script averages over energy, so counts and shares are approximate.", "A shell's centre is the mean energy of the middle 80% of its filled states, over all its element's atoms, and its marks are the means around their 10% and 90% points. Its count includes its share of the bonds, so a formally empty shell has one too.", "Energies are from the Fermi level, and states are counted down to −12 eV, or −17 for Bi 6s and Bi 6p. A shell may have gaps between its marks, so its centre is a mean and needn't be a level. Weight in a distant band can pull a mark far out, and the centre too.", "Densities of states are of both spins, and are converged to about 5%, except beside narrow peaks and in dips. Those at the Fermi level are averaged over about 0.1 eV, so beside a steep edge they take in its tail.", "These states are calculated without spin–orbit coupling, which would split Bi 6p."], "caution": "Some of these results are doubtful; see the notes after them.", "values": {"filled_shells": {"Pd 4d": {"electrons_per_atom": 9.7, "centre_eV": -3.37, "lower_mark_eV": -3.9, "upper_mark_eV": -2.7}, "Bi 6s": {"electrons_per_atom": 1.9, "centre_eV": -11.23, "lower_mark_eV": -11.6, "upper_mark_eV": -7.6}, "Bi 6p": {"electrons_per_atom": 4.8, "centre_eV": -2.71, "lower_mark_eV": -4.8, "upper_mark_eV": -0.8}}, "states_at_the_fermi_level_per_eV_per_atom": 0.26, "mean_states_per_eV_per_atom_in_ranges_from_the_fermi_level": {"−1.5 to 0 eV": 0.39, "−0.3 to 0 eV": 0.33, "0 to 0.3 eV": 0.28, "0 to 1.5 eV": 0.3}, "shares_at_the_fermi_level_percent": {"Bi 6p": 21, "Pd 4d": 2, "Bi 6s": 1, "the rest": 76}, "states_at_the_fermi_level_per_eV_per_atom_of_its_element": {"Pd 4d": 0.057, "Bi 6s": 0.01, "Bi 6p": 0.31}}, "structure": {"cell": {"a": 20.761, "b": 4.427, "c": 5.883, "beta": 96.04}, "sites": [["Mg", "4i", 0.0708, 0, 0.6455], ["Mg", "4i", 0.1326, 0, 0.1488], ["Mg", "4i", 0.2382, 0, 0.8021], ["Mg", "4i", 0.47, 0, 0.7619], ["Pd", "2a", 0, 0, 0], ["Bi", "4i", 0.34, 0, 0.4806]], "relaxed_in": "r²SCAN", "starting_structure": "a calculated one from the Alexandria database"}, "ground_state": {"method": "r²SCAN", "program": "our DFT code", "energy_above_hull_meV_per_atom": 100, "magnetic_order": "none"}, "notes_on_the_results": {"notes": ["Within 1.5 eV of the Fermi level the density of states, per eV and atom and averaged over about 0.1 eV, is highest (0.44) at −1.15 eV. Within 1.5 eV of the Fermi level it is lowest (0.22) at +0.85 eV.", "The rest of the states lies in shells that aren't named, such as most elements' outer s, or in no orbital, as between the atoms. At the Fermi level it is so large that the named shells are a poor description. Most metals' empty p shells aren't projected on, so their neighbours' counts and shares take in part of that weight."]}, "run_times": {"this_property": ["Our DFT code, r²SCAN single point with density of states (11 atoms, 384 k-points, 2,475-point k-mesh for the density of states): 67 s on 16 vCPUs (AMD EPYC)."]}}